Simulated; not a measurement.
{"series": "C on Ga's site in GaAs, at each charge, as a scatterer of heat", "what_changes": "the charge", "about": "These values are gathered from the members' own records, and the series may have further members that aren't given here. A pair of members is compared in the methods that have both. The methods disagree on it if two put it in opposite orders, each by more than any stated margin, and it's otherwise too close to tell if one is within that margin. Signs are counted likewise. A percentage is null where the mean size is within the margin. Agreement between methods doesn't show that they're right.", "quantities": [{"quantity": "the thermal resistivity that 1e20 defects per cm³ add at 300 K, in m K/kW", "methods_and_checks": ["Each value is from VASP's force constants in that method, our T-matrix for one defect, and phono3py's Boltzmann equation, with our own sum over the three lowest branches. HSE06 and PBEsol take part of their force constants from r²SCAN, so the three aren't independent. Scattering by free carriers is left out, and for dopants that give them the measured added resistivity is typically four times r²SCAN's. For other impurities r²SCAN's is typically off by a factor of 1.6, either way. Both missed our pass mark of 1.5. Defects nearly always lower the conductivity, so the tally of signs says little here."], "members": [{"member": "a charge of +1", "r²SCAN": 9.54, "HSE06": 9.24, "PBEsol": 9.82}, {"member": "a charge of 0", "note": "It's rough in HSE06 and PBEsol, for a reason that its own record gives.", "r²SCAN": 13.0, "HSE06": 11.3, "PBEsol": 9.82}, {"member": "a charge of −1", "note": "It's rough in HSE06 and PBEsol, for a reason that its own record gives.", "r²SCAN": 21.5, "HSE06": 21.0, "PBEsol": 14.5}], "agreement": {"all methods": {"on_each_member's_sign": {"agree": 3, "disagree": 0}, "on_each_pair's_order": {"agree": 2, "disagree": 0, "too_close_to_tell": 1}}, "HSE06 against r²SCAN": {"on_each_member's_sign": {"agree": 3, "disagree": 0}, "on_each_pair's_order": {"agree": 3, "disagree": 0}, "mean_difference": -0.833, "mean_absolute_difference_as_percent_of_the_mean_size": 5.7, "mean_absolute_difference_in_changes_between_members_as_percent_of_their_mean_size": 11.7}, "PBEsol against r²SCAN": {"on_each_member's_sign": {"agree": 3, "disagree": 0}, "on_each_pair's_order": {"agree": 2, "disagree": 0, "too_close_to_tell": 1}, "mean_difference": -3.3, "mean_absolute_difference_as_percent_of_the_mean_size": 23.8, "mean_absolute_difference_in_changes_between_members_as_percent_of_their_mean_size": 60.9}}}, {"quantity": "the fall in the conductivity, as a mean over directions, at 300 K with 1e20 defects per cm³, in per cent", "methods_and_checks": ["Each value is from VASP's force constants in that method, our T-matrix for one defect, and phono3py's Boltzmann equation, with our own sum over the three lowest branches. HSE06 and PBEsol take part of their force constants from r²SCAN, so the three aren't independent. Scattering by free carriers is left out, and for dopants that give them the measured added resistivity is typically four times r²SCAN's. For other impurities r²SCAN's is typically off by a factor of 1.6, either way. Both missed our pass mark of 1.5. Defects nearly always lower the conductivity, so the tally of signs says little here."], "members": [{"member": "a charge of +1", "r²SCAN": 29.2, "HSE06": 30.2, "PBEsol": 26.6}, {"member": "a charge of 0", "note": "It's rough in HSE06 and PBEsol, for a reason that its own record gives.", "r²SCAN": 35.9, "HSE06": 34.7, "PBEsol": 26.6}, {"member": "a charge of −1", "note": "It's rough in HSE06 and PBEsol, for a reason that its own record gives.", "r²SCAN": 48.2, "HSE06": 49.6, "PBEsol": 34.8}], "agreement": {"margin": 1.0, "all methods": {"on_each_member's_sign": {"agree": 3, "disagree": 0}, "on_each_pair's_order": {"agree": 2, "disagree": 0, "too_close_to_tell": 1}}, "HSE06 against r²SCAN": {"on_each_member's_sign": {"agree": 3, "disagree": 0}, "on_each_pair's_order": {"agree": 3, "disagree": 0}, "mean_difference": 0.4, "mean_absolute_difference_as_percent_of_the_mean_size": 3.2, "mean_absolute_difference_in_changes_between_members_as_percent_of_their_mean_size": 13.7}, "PBEsol against r²SCAN": {"on_each_member's_sign": {"agree": 3, "disagree": 0}, "on_each_pair's_order": {"agree": 2, "disagree": 0, "too_close_to_tell": 1}, "mean_difference": -8.43, "mean_absolute_difference_as_percent_of_the_mean_size": 22.3, "mean_absolute_difference_in_changes_between_members_as_percent_of_their_mean_size": 56.8}}}, {"quantity": "the guest's mean stiffness against being moved alone, as a change in per cent from that of the atom that it replaces", "methods_and_checks": ["Each value is from VASP's force constants in that method, our T-matrix for one defect, and phono3py's Boltzmann equation, with our own sum over the three lowest branches. HSE06 and PBEsol take part of their force constants from r²SCAN, so the three aren't independent. Scattering by free carriers is left out, and for dopants that give them the measured added resistivity is typically four times r²SCAN's. For other impurities r²SCAN's is typically off by a factor of 1.6, either way. Both missed our pass mark of 1.5."], "members": [{"member": "a charge of +1", "r²SCAN": 8.0, "HSE06": 19.0, "PBEsol": 12.0}, {"member": "a charge of 0", "note": "It's rough in HSE06 and PBEsol, for a reason that its own record gives.", "r²SCAN": -19.0, "HSE06": -10.0, "PBEsol": -6.0}, {"member": "a charge of −1", "note": "It's rough in HSE06 and PBEsol, for a reason that its own record gives.", "r²SCAN": -18.0, "HSE06": -12.0, "PBEsol": -9.0}], "agreement": {"margin": 2.0, "all methods": {"on_each_member's_sign": {"agree": 3, "disagree": 0}, "on_each_pair's_order": {"agree": 2, "disagree": 0, "too_close_to_tell": 1}}, "HSE06 against r²SCAN": {"on_each_member's_sign": {"agree": 3, "disagree": 0}, "on_each_pair's_order": {"agree": 2, "disagree": 0, "too_close_to_tell": 1}, "mean_difference": 8.67, "mean_absolute_difference_as_percent_of_the_mean_size": 57.8, "mean_absolute_difference_in_changes_between_members_as_percent_of_their_mean_size": 18.5}, "PBEsol against r²SCAN": {"on_each_member's_sign": {"agree": 3, "disagree": 0}, "on_each_pair's_order": {"agree": 2, "disagree": 0, "too_close_to_tell": 1}, "mean_difference": 8.67, "mean_absolute_difference_as_percent_of_the_mean_size": 57.8, "mean_absolute_difference_in_changes_between_members_as_percent_of_their_mean_size": 33.3}}}]}